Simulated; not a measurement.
{"formula": "KNaMgO2", "space_group": "C2/c", "property": "spin–orbit splittings at the band edges", "method": {"name": "r²SCAN with spin–orbit coupling", "program": "dft", "known_error": "In our tests on 11 semiconductors with no atom heavier than tellurium, r²SCAN's split-off energies were typically 5% under the measured ones (in Carrier and Wei, arXiv:cond-mat/0403409), while its gaps are usually too narrow, and its spin splittings have had only one test against measurement (Sakano et al., arXiv:1205.3005)."}, "notes": ["The bands, and so the gap, were made self-consistent with spin–orbit coupling, with no atom moved.", "The crystal has an inversion, which with time reversal keeps every level twofold, so no band's spins are split.", "The remaining notes are on the crystal's structure and ground state.", "The gap in r²SCAN is typically 20 to 30% too narrow, by our tests."], "structure": {"cell": {"a": 7.006, "b": 9.731, "c": 5.478, "beta": 126.04}, "sites": [["K", "4e", 0, 0.1302, 0.25], ["Na", "4e", 0, 0.7761, 0.25], ["Mg", "4e", 0, 0.4943, 0.25], ["O", "8f", 0.1762, 0.3929, 0.1292]], "relaxed_in": "r²SCAN", "starting_structure": "a calculated one, made by putting other elements into a structure from the Materials Project or the Crystallography Open Database and relaxing it with the learned potential PET-OMat"}, "values": {"r²SCAN_gap_without_the_coupling_eV": 3.36, "r²SCAN_gap_with_the_coupling_eV": 3.37, "valence_top_at": "Γ", "conduction_bottom_at": "Γ", "valence_spin_splitting_meV": 0, "valence_spin_splitting_coefficient_α_eV_Å": 0, "conduction_spin_splitting_meV": 0, "conduction_spin_splitting_coefficient_α_eV_Å": 0}, "ground_state": {"method": "r²SCAN", "program": "dft", "energy_above_hull_meV_per_atom": 8, "magnetic_order": "none"}, "notes_on_the_results": {"notes": ["Without the coupling, neither edge is a threefold level that lies clear of the other bands, so no split-off energy is given."]}, "run_times": {"this_property": ["r²SCAN+SOC single point with band energies (10 atoms, 60 k-points, with a search for the band edges over many further k-points): 11 s on 16 vCPUs (Intel Xeon)."]}}